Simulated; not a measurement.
{"series": "A molecule breaks one of a surface atom's bonds (the etchant: HCl; the proton's relay: none; the surface: Si(100)-(2×1), with one H on each dimer atom; the site: 1; the atom's end groups: H; the atom's bonds to the solid: 3; the reacting element: C; the kind of bond: one to the solid)", "what_changes": "the bond", "about": "These values are gathered from the members' own records, and the series may have further members that aren't given here. A pair of members is compared in the methods that have both. The methods disagree on it if two put it in opposite orders, each by more than any stated margin, and it's otherwise too close to tell if one is within that margin. Signs are counted likewise. A percentage is null where the mean size is within the margin. Agreement between methods doesn't show that they're right.", "quantities": [{"quantity": "the barrier from the lowest earlier minimum on the surface to the saddle, in eV", "methods_and_checks": ["Plane-wave PAW DFT on slabs in VASP 6.6.1, with no zero-point terms. A learned potential proposed the structures, r²SCAN+rVV10 converged them, and any other method is a single point on those. Where 17 saddles from the same search were set against experiments, mostly for small molecules on silicon and metals, r²SCAN+rVV10's energy from the gas was off by 0.38 eV on average (70% of their mean size), and too low in 16. Against seven measured activation energies of eliminations from silanes, halodisilanes and germanes in the gas, r²SCAN+rVV10 with zero-point terms was off by 0.18 eV on average (8%), and missed our mark on the changes between like reactions (0.28 eV off, or about 100% of their mean size). On those molecules ωB97M-V (7%) and CCSD(T) (5%) met our marks. The highest step of one atom's removal didn't predict the measured activation energies of eight whole etches of Si and SiO₂, and missed our mark. Three of those, all by halogens or their atoms, had a stage for which no path to a stable product was found, and the other five were off by 0.8 eV on average (about 80%). These checks, and any counts of repeated searches, are from calculations in our DFT code, another code. The quickest 26 of 28 steps that were searched afresh in both codes had the same sort of outcome, though in one a search found only a part of the path. Their r²SCAN+rVV10 barriers and other energies differed by a mean 0.018 eV (under 2%), and by at most 0.05 eV but for two reaction energies (0.13 and 0.28 eV), whose searches probably found different products. The other 2 weren't compared. RPBE has no dispersion term, so can put a state that dispersion binds, as it does a large adsorbed molecule, far too high. The methods' agreement is therefore also counted without it. A value “on a cluster” is a hybrid's on the slab, corrected to the named method on a cluster that is cut from it, and so isn't independent of that hybrid's."], "members": [{"member": "to *Si (a back bond), with H going to the reacting atom", "note": "Its own record lists a doubt.", "r²SCAN+rVV10": 1.3, "CCSD(T) on a cluster": 1.54, "HSE06-D3(BJ)": 1.35, "rev-vdW-DF2": 1.22, "RPBE": 1.47, "ωB97M-V on a cluster": 1.44}, {"member": "to *SiH (a dimer bond), with H going to the reacting atom", "note": "Its own record lists a doubt.", "r²SCAN+rVV10": 1.7, "CCSD(T) on a cluster": 2.01, "HSE06-D3(BJ)": 1.79, "rev-vdW-DF2": 1.59, "RPBE": 1.76, "ωB97M-V on a cluster": 1.92}], "agreement": {"margin": 0.03, "all methods but CCSD(T) on a cluster and RPBE and ωB97M-V on a cluster": {"on_each_member's_sign": {"agree": 2, "disagree": 0}, "on_each_pair's_order": {"agree": 1, "disagree": 0}}, "all methods": {"on_each_member's_sign": {"agree": 2, "disagree": 0}, "on_each_pair's_order": {"agree": 1, "disagree": 0}}, "HSE06-D3(BJ) against r²SCAN+rVV10": {"on_each_member's_sign": {"agree": 2, "disagree": 0}, "on_each_pair's_order": {"agree": 1, "disagree": 0}, "mean_difference": 0.07, "mean_absolute_difference_as_percent_of_the_mean_size": 4.7, "mean_absolute_difference_in_changes_between_members_as_percent_of_their_mean_size": 10.0}, "rev-vdW-DF2 against r²SCAN+rVV10": {"on_each_member's_sign": {"agree": 2, "disagree": 0}, "on_each_pair's_order": {"agree": 1, "disagree": 0}, "mean_difference": -0.095, "mean_absolute_difference_as_percent_of_the_mean_size": 6.3, "mean_absolute_difference_in_changes_between_members_as_percent_of_their_mean_size": 7.5}, "CCSD(T) on a cluster against r²SCAN+rVV10": {"on_each_member's_sign": {"agree": 2, "disagree": 0}, "on_each_pair's_order": {"agree": 1, "disagree": 0}, "mean_difference": 0.275, "mean_absolute_difference_as_percent_of_the_mean_size": 18.3, "mean_absolute_difference_in_changes_between_members_as_percent_of_their_mean_size": 17.5}, "RPBE against r²SCAN+rVV10": {"on_each_member's_sign": {"agree": 2, "disagree": 0}, "on_each_pair's_order": {"agree": 1, "disagree": 0}, "mean_difference": 0.115, "mean_absolute_difference_as_percent_of_the_mean_size": 7.7, "mean_absolute_difference_in_changes_between_members_as_percent_of_their_mean_size": 27.5}, "ωB97M-V on a cluster against r²SCAN+rVV10": {"on_each_member's_sign": {"agree": 2, "disagree": 0}, "on_each_pair's_order": {"agree": 1, "disagree": 0}, "mean_difference": 0.18, "mean_absolute_difference_as_percent_of_the_mean_size": 12.0, "mean_absolute_difference_in_changes_between_members_as_percent_of_their_mean_size": 20.0}}}, {"quantity": "the largest rise on the whole way from the reactants to the products, any desorption included, in eV", "methods_and_checks": ["Plane-wave PAW DFT on slabs in VASP 6.6.1, with no zero-point terms. A learned potential proposed the structures, r²SCAN+rVV10 converged them, and any other method is a single point on those. Where 17 saddles from the same search were set against experiments, mostly for small molecules on silicon and metals, r²SCAN+rVV10's energy from the gas was off by 0.38 eV on average (70% of their mean size), and too low in 16. Against seven measured activation energies of eliminations from silanes, halodisilanes and germanes in the gas, r²SCAN+rVV10 with zero-point terms was off by 0.18 eV on average (8%), and missed our mark on the changes between like reactions (0.28 eV off, or about 100% of their mean size). On those molecules ωB97M-V (7%) and CCSD(T) (5%) met our marks. The highest step of one atom's removal didn't predict the measured activation energies of eight whole etches of Si and SiO₂, and missed our mark. Three of those, all by halogens or their atoms, had a stage for which no path to a stable product was found, and the other five were off by 0.8 eV on average (about 80%). These checks, and any counts of repeated searches, are from calculations in our DFT code, another code. The quickest 26 of 28 steps that were searched afresh in both codes had the same sort of outcome, though in one a search found only a part of the path. Their r²SCAN+rVV10 barriers and other energies differed by a mean 0.018 eV (under 2%), and by at most 0.05 eV but for two reaction energies (0.13 and 0.28 eV), whose searches probably found different products. The other 2 weren't compared. RPBE has no dispersion term, so can put a state that dispersion binds, as it does a large adsorbed molecule, far too high. The methods' agreement is therefore also counted without it. A value “on a cluster” is a hybrid's on the slab, corrected to the named method on a cluster that is cut from it, and so isn't independent of that hybrid's."], "members": [{"member": "to *Si (a back bond), with H going to the reacting atom", "note": "Its own record lists a doubt.", "r²SCAN+rVV10": 1.3, "CCSD(T) on a cluster": 1.54, "HSE06-D3(BJ)": 1.35, "rev-vdW-DF2": 1.22, "RPBE": 1.6, "ωB97M-V on a cluster": 1.44}, {"member": "to *SiH (a dimer bond), with H going to the reacting atom", "note": "Its own record lists a doubt.", "r²SCAN+rVV10": 1.7, "CCSD(T) on a cluster": 2.01, "HSE06-D3(BJ)": 1.79, "rev-vdW-DF2": 1.59, "RPBE": 1.86, "ωB97M-V on a cluster": 1.92}], "agreement": {"margin": 0.03, "all methods but CCSD(T) on a cluster and RPBE and ωB97M-V on a cluster": {"on_each_member's_sign": {"agree": 2, "disagree": 0}, "on_each_pair's_order": {"agree": 1, "disagree": 0}}, "all methods": {"on_each_member's_sign": {"agree": 2, "disagree": 0}, "on_each_pair's_order": {"agree": 1, "disagree": 0}}, "HSE06-D3(BJ) against r²SCAN+rVV10": {"on_each_member's_sign": {"agree": 2, "disagree": 0}, "on_each_pair's_order": {"agree": 1, "disagree": 0}, "mean_difference": 0.07, "mean_absolute_difference_as_percent_of_the_mean_size": 4.7, "mean_absolute_difference_in_changes_between_members_as_percent_of_their_mean_size": 10.0}, "rev-vdW-DF2 against r²SCAN+rVV10": {"on_each_member's_sign": {"agree": 2, "disagree": 0}, "on_each_pair's_order": {"agree": 1, "disagree": 0}, "mean_difference": -0.095, "mean_absolute_difference_as_percent_of_the_mean_size": 6.3, "mean_absolute_difference_in_changes_between_members_as_percent_of_their_mean_size": 7.5}, "CCSD(T) on a cluster against r²SCAN+rVV10": {"on_each_member's_sign": {"agree": 2, "disagree": 0}, "on_each_pair's_order": {"agree": 1, "disagree": 0}, "mean_difference": 0.275, "mean_absolute_difference_as_percent_of_the_mean_size": 18.3, "mean_absolute_difference_in_changes_between_members_as_percent_of_their_mean_size": 17.5}, "RPBE against r²SCAN+rVV10": {"on_each_member's_sign": {"agree": 2, "disagree": 0}, "on_each_pair's_order": {"agree": 1, "disagree": 0}, "mean_difference": 0.23, "mean_absolute_difference_as_percent_of_the_mean_size": 15.3, "mean_absolute_difference_in_changes_between_members_as_percent_of_their_mean_size": 35.0}, "ωB97M-V on a cluster against r²SCAN+rVV10": {"on_each_member's_sign": {"agree": 2, "disagree": 0}, "on_each_pair's_order": {"agree": 1, "disagree": 0}, "mean_difference": 0.18, "mean_absolute_difference_as_percent_of_the_mean_size": 12.0, "mean_absolute_difference_in_changes_between_members_as_percent_of_their_mean_size": 20.0}}}, {"quantity": "the saddle's energy from the gas, in eV", "methods_and_checks": ["Plane-wave PAW DFT on slabs in VASP 6.6.1, with no zero-point terms. A learned potential proposed the structures, r²SCAN+rVV10 converged them, and any other method is a single point on those. Where 17 saddles from the same search were set against experiments, mostly for small molecules on silicon and metals, r²SCAN+rVV10's energy from the gas was off by 0.38 eV on average (70% of their mean size), and too low in 16. Against seven measured activation energies of eliminations from silanes, halodisilanes and germanes in the gas, r²SCAN+rVV10 with zero-point terms was off by 0.18 eV on average (8%), and missed our mark on the changes between like reactions (0.28 eV off, or about 100% of their mean size). On those molecules ωB97M-V (7%) and CCSD(T) (5%) met our marks. The highest step of one atom's removal didn't predict the measured activation energies of eight whole etches of Si and SiO₂, and missed our mark. Three of those, all by halogens or their atoms, had a stage for which no path to a stable product was found, and the other five were off by 0.8 eV on average (about 80%). These checks, and any counts of repeated searches, are from calculations in our DFT code, another code. The quickest 26 of 28 steps that were searched afresh in both codes had the same sort of outcome, though in one a search found only a part of the path. Their r²SCAN+rVV10 barriers and other energies differed by a mean 0.018 eV (under 2%), and by at most 0.05 eV but for two reaction energies (0.13 and 0.28 eV), whose searches probably found different products. The other 2 weren't compared. RPBE has no dispersion term, so can put a state that dispersion binds, as it does a large adsorbed molecule, far too high. The methods' agreement is therefore also counted without it. A value “on a cluster” is a hybrid's on the slab, corrected to the named method on a cluster that is cut from it, and so isn't independent of that hybrid's."], "members": [{"member": "to *Si (a back bond), with H going to the reacting atom", "note": "Its own record lists a doubt.", "r²SCAN+rVV10": 1.06, "CCSD(T) on a cluster": 1.32, "HSE06-D3(BJ)": 1.08, "rev-vdW-DF2": 0.98, "RPBE": 1.6, "ωB97M-V on a cluster": 1.2}, {"member": "to *SiH (a dimer bond), with H going to the reacting atom", "note": "Its own record lists a doubt.", "r²SCAN+rVV10": 1.46, "CCSD(T) on a cluster": 1.75, "HSE06-D3(BJ)": 1.51, "rev-vdW-DF2": 1.34, "RPBE": 1.86, "ωB97M-V on a cluster": 1.65}], "agreement": {"margin": 0.03, "all methods but CCSD(T) on a cluster and RPBE and ωB97M-V on a cluster": {"on_each_member's_sign": {"agree": 2, "disagree": 0}, "on_each_pair's_order": {"agree": 1, "disagree": 0}}, "all methods": {"on_each_member's_sign": {"agree": 2, "disagree": 0}, "on_each_pair's_order": {"agree": 1, "disagree": 0}}, "HSE06-D3(BJ) against r²SCAN+rVV10": {"on_each_member's_sign": {"agree": 2, "disagree": 0}, "on_each_pair's_order": {"agree": 1, "disagree": 0}, "mean_difference": 0.035, "mean_absolute_difference_as_percent_of_the_mean_size": 2.8, "mean_absolute_difference_in_changes_between_members_as_percent_of_their_mean_size": 7.5}, "rev-vdW-DF2 against r²SCAN+rVV10": {"on_each_member's_sign": {"agree": 2, "disagree": 0}, "on_each_pair's_order": {"agree": 1, "disagree": 0}, "mean_difference": -0.1, "mean_absolute_difference_as_percent_of_the_mean_size": 7.9, "mean_absolute_difference_in_changes_between_members_as_percent_of_their_mean_size": 10.0}, "CCSD(T) on a cluster against r²SCAN+rVV10": {"on_each_member's_sign": {"agree": 2, "disagree": 0}, "on_each_pair's_order": {"agree": 1, "disagree": 0}, "mean_difference": 0.275, "mean_absolute_difference_as_percent_of_the_mean_size": 21.8, "mean_absolute_difference_in_changes_between_members_as_percent_of_their_mean_size": 7.5}, "RPBE against r²SCAN+rVV10": {"on_each_member's_sign": {"agree": 2, "disagree": 0}, "on_each_pair's_order": {"agree": 1, "disagree": 0}, "mean_difference": 0.47, "mean_absolute_difference_as_percent_of_the_mean_size": 37.3, "mean_absolute_difference_in_changes_between_members_as_percent_of_their_mean_size": 35.0}, "ωB97M-V on a cluster against r²SCAN+rVV10": {"on_each_member's_sign": {"agree": 2, "disagree": 0}, "on_each_pair's_order": {"agree": 1, "disagree": 0}, "mean_difference": 0.165, "mean_absolute_difference_as_percent_of_the_mean_size": 13.1, "mean_absolute_difference_in_changes_between_members_as_percent_of_their_mean_size": 12.5}}}, {"quantity": "the adsorption energy, in eV", "methods_and_checks": ["Plane-wave PAW DFT on slabs in VASP 6.6.1, with no zero-point terms. A learned potential proposed the structures, r²SCAN+rVV10 converged them, and any other method is a single point on those. Where 17 saddles from the same search were set against experiments, mostly for small molecules on silicon and metals, r²SCAN+rVV10's energy from the gas was off by 0.38 eV on average (70% of their mean size), and too low in 16. Against seven measured activation energies of eliminations from silanes, halodisilanes and germanes in the gas, r²SCAN+rVV10 with zero-point terms was off by 0.18 eV on average (8%), and missed our mark on the changes between like reactions (0.28 eV off, or about 100% of their mean size). On those molecules ωB97M-V (7%) and CCSD(T) (5%) met our marks. The highest step of one atom's removal didn't predict the measured activation energies of eight whole etches of Si and SiO₂, and missed our mark. Three of those, all by halogens or their atoms, had a stage for which no path to a stable product was found, and the other five were off by 0.8 eV on average (about 80%). These checks, and any counts of repeated searches, are from calculations in our DFT code, another code. The quickest 26 of 28 steps that were searched afresh in both codes had the same sort of outcome, though in one a search found only a part of the path. Their r²SCAN+rVV10 barriers and other energies differed by a mean 0.018 eV (under 2%), and by at most 0.05 eV but for two reaction energies (0.13 and 0.28 eV), whose searches probably found different products. The other 2 weren't compared. RPBE has no dispersion term, so can put a state that dispersion binds, as it does a large adsorbed molecule, far too high. The methods' agreement is therefore also counted without it. A value “on a cluster” is a hybrid's on the slab, corrected to the named method on a cluster that is cut from it, and so isn't independent of that hybrid's."], "members": [{"member": "to *Si (a back bond), with H going to the reacting atom", "note": "Its own record lists a doubt.", "r²SCAN+rVV10": -0.24, "CCSD(T) on a cluster": -0.22, "HSE06-D3(BJ)": -0.28, "rev-vdW-DF2": -0.24, "RPBE": 0.12, "ωB97M-V on a cluster": -0.24}, {"member": "to *SiH (a dimer bond), with H going to the reacting atom", "note": "Its own record lists a doubt.", "r²SCAN+rVV10": -0.24, "CCSD(T) on a cluster": -0.27, "HSE06-D3(BJ)": -0.28, "rev-vdW-DF2": -0.25, "RPBE": 0.11, "ωB97M-V on a cluster": -0.27}], "agreement": {"margin": 0.03, "all methods but CCSD(T) on a cluster and RPBE and ωB97M-V on a cluster": {"on_each_member's_sign": {"agree": 2, "disagree": 0}, "on_each_pair's_order": {"agree": 0, "disagree": 0, "too_close_to_tell": 1}}, "all methods": {"on_each_member's_sign": {"agree": 0, "disagree": 2}, "on_each_pair's_order": {"agree": 0, "disagree": 0, "too_close_to_tell": 1}}, "HSE06-D3(BJ) against r²SCAN+rVV10": {"on_each_member's_sign": {"agree": 2, "disagree": 0}, "on_each_pair's_order": {"agree": 0, "disagree": 0, "too_close_to_tell": 1}, "mean_difference": -0.04, "mean_absolute_difference_as_percent_of_the_mean_size": 16.7, "mean_absolute_difference_in_changes_between_members_as_percent_of_their_mean_size": null}, "rev-vdW-DF2 against r²SCAN+rVV10": {"on_each_member's_sign": {"agree": 2, "disagree": 0}, "on_each_pair's_order": {"agree": 0, "disagree": 0, "too_close_to_tell": 1}, "mean_difference": -0.005, "mean_absolute_difference_as_percent_of_the_mean_size": 2.1, "mean_absolute_difference_in_changes_between_members_as_percent_of_their_mean_size": null}, "CCSD(T) on a cluster against r²SCAN+rVV10": {"on_each_member's_sign": {"agree": 2, "disagree": 0}, "on_each_pair's_order": {"agree": 0, "disagree": 0, "too_close_to_tell": 1}, "mean_difference": -0.005, "mean_absolute_difference_as_percent_of_the_mean_size": 10.4, "mean_absolute_difference_in_changes_between_members_as_percent_of_their_mean_size": null}, "RPBE against r²SCAN+rVV10": {"on_each_member's_sign": {"agree": 0, "disagree": 2}, "on_each_pair's_order": {"agree": 0, "disagree": 0, "too_close_to_tell": 1}, "mean_difference": 0.355, "mean_absolute_difference_as_percent_of_the_mean_size": 147.9, "mean_absolute_difference_in_changes_between_members_as_percent_of_their_mean_size": null}, "ωB97M-V on a cluster against r²SCAN+rVV10": {"on_each_member's_sign": {"agree": 2, "disagree": 0}, "on_each_pair's_order": {"agree": 0, "disagree": 0, "too_close_to_tell": 1}, "mean_difference": -0.015, "mean_absolute_difference_as_percent_of_the_mean_size": 6.3, "mean_absolute_difference_in_changes_between_members_as_percent_of_their_mean_size": null}}}, {"quantity": "the reaction energy, in eV", "methods_and_checks": ["Plane-wave PAW DFT on slabs in VASP 6.6.1, with no zero-point terms. A learned potential proposed the structures, r²SCAN+rVV10 converged them, and any other method is a single point on those. Where 17 saddles from the same search were set against experiments, mostly for small molecules on silicon and metals, r²SCAN+rVV10's energy from the gas was off by 0.38 eV on average (70% of their mean size), and too low in 16. Against seven measured activation energies of eliminations from silanes, halodisilanes and germanes in the gas, r²SCAN+rVV10 with zero-point terms was off by 0.18 eV on average (8%), and missed our mark on the changes between like reactions (0.28 eV off, or about 100% of their mean size). On those molecules ωB97M-V (7%) and CCSD(T) (5%) met our marks. The highest step of one atom's removal didn't predict the measured activation energies of eight whole etches of Si and SiO₂, and missed our mark. Three of those, all by halogens or their atoms, had a stage for which no path to a stable product was found, and the other five were off by 0.8 eV on average (about 80%). These checks, and any counts of repeated searches, are from calculations in our DFT code, another code. The quickest 26 of 28 steps that were searched afresh in both codes had the same sort of outcome, though in one a search found only a part of the path. Their r²SCAN+rVV10 barriers and other energies differed by a mean 0.018 eV (under 2%), and by at most 0.05 eV but for two reaction energies (0.13 and 0.28 eV), whose searches probably found different products. The other 2 weren't compared. RPBE has no dispersion term, so can put a state that dispersion binds, as it does a large adsorbed molecule, far too high. The methods' agreement is therefore also counted without it. A value “on a cluster” is a hybrid's on the slab, corrected to the named method on a cluster that is cut from it, and so isn't independent of that hybrid's."], "members": [{"member": "to *Si (a back bond), with H going to the reacting atom", "note": "Its own record lists a doubt.", "r²SCAN+rVV10": -0.34, "CCSD(T) on a cluster": -0.28, "HSE06-D3(BJ)": -0.38, "rev-vdW-DF2": -0.3, "RPBE": 0.34, "ωB97M-V on a cluster": -0.38}, {"member": "to *SiH (a dimer bond), with H going to the reacting atom", "note": "Its own record lists a doubt.", "r²SCAN+rVV10": -1.85, "CCSD(T) on a cluster": -1.81, "HSE06-D3(BJ)": -1.88, "rev-vdW-DF2": -1.73, "RPBE": -1.32, "ωB97M-V on a cluster": -1.84}], "agreement": {"margin": 0.03, "all methods but CCSD(T) on a cluster and RPBE and ωB97M-V on a cluster": {"on_each_member's_sign": {"agree": 2, "disagree": 0}, "on_each_pair's_order": {"agree": 1, "disagree": 0}}, "all methods": {"on_each_member's_sign": {"agree": 1, "disagree": 1}, "on_each_pair's_order": {"agree": 1, "disagree": 0}}, "HSE06-D3(BJ) against r²SCAN+rVV10": {"on_each_member's_sign": {"agree": 2, "disagree": 0}, "on_each_pair's_order": {"agree": 1, "disagree": 0}, "mean_difference": -0.035, "mean_absolute_difference_as_percent_of_the_mean_size": 3.2, "mean_absolute_difference_in_changes_between_members_as_percent_of_their_mean_size": 0.7}, "rev-vdW-DF2 against r²SCAN+rVV10": {"on_each_member's_sign": {"agree": 2, "disagree": 0}, "on_each_pair's_order": {"agree": 1, "disagree": 0}, "mean_difference": 0.08, "mean_absolute_difference_as_percent_of_the_mean_size": 7.3, "mean_absolute_difference_in_changes_between_members_as_percent_of_their_mean_size": 5.3}, "CCSD(T) on a cluster against r²SCAN+rVV10": {"on_each_member's_sign": {"agree": 2, "disagree": 0}, "on_each_pair's_order": {"agree": 1, "disagree": 0}, "mean_difference": 0.05, "mean_absolute_difference_as_percent_of_the_mean_size": 4.6, "mean_absolute_difference_in_changes_between_members_as_percent_of_their_mean_size": 1.3}, "RPBE against r²SCAN+rVV10": {"on_each_member's_sign": {"agree": 1, "disagree": 1}, "on_each_pair's_order": {"agree": 1, "disagree": 0}, "mean_difference": 0.605, "mean_absolute_difference_as_percent_of_the_mean_size": 55.3, "mean_absolute_difference_in_changes_between_members_as_percent_of_their_mean_size": 9.9}, "ωB97M-V on a cluster against r²SCAN+rVV10": {"on_each_member's_sign": {"agree": 2, "disagree": 0}, "on_each_pair's_order": {"agree": 1, "disagree": 0}, "mean_difference": -0.015, "mean_absolute_difference_as_percent_of_the_mean_size": 2.3, "mean_absolute_difference_in_changes_between_members_as_percent_of_their_mean_size": 3.3}}}]}